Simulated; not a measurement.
{"formula": "SrPd4Si4", "space_group": "I4/m", "property": "electric field gradients and quadrupole couplings", "method": {"name": "r²SCAN", "program": "our DFT code", "known_error": "In our tests on 74 crystals, 83 quadrupole couplings of various elements lay typically 10% from the measured ones, and within 25% four times in five, though small ones can be far off."}, "notes": ["The gradients are for atoms at rest. Vzz is the tensor's principal value of largest size. A coupling is the size of eQVzz/h, for the isotope's tabulated quadrupole moment Q (Stone, IAEA, INDC(NDS)-0833, 2021).", "The gradient at Pd is what is left of large parts that cancel. In our repeats of gradients over 0.3 × 10²¹ V/m² that passed our other checks, our DFT code's and VASP's sizes differed by over a quarter at 3 of 36 sites of Pd and 12 of 55 of Pt."], "caution": "Some of these results are doubtful; see the notes after them.", "values": {"sites": {"Sr": {"Vzz_1e21_V_per_m2": 7.33, "asymmetry": 0.0, "isotope": "87Sr", "quadrupole_coupling_size_MHz": 54.0, "highest_NQR_line_MHz": 9.0}, "Pd": {"Vzz_1e21_V_per_m2": 7.88, "asymmetry": 0.33, "Vzz_axis": "at right angles to c", "isotope": "105Pd", "quadrupole_coupling_size_MHz": 126, "highest_NQR_line_MHz": 36.9}, "Si": {"Vzz_1e21_V_per_m2": -1.76, "asymmetry": 0.52}}}, "structure": {"cell": {"a": 8.35, "c": 4.597}, "sites": [["Sr", "2a", 0, 0, 0], ["Pd", "8h", 0.19, 0.3331, 0], ["Si", "8h", 0.1119, 0.6134, 0]], "relaxed_in": "r²SCAN", "starting_structure": "a calculated one from the Alexandria database"}, "ground_state": {"method": "r²SCAN", "program": "our DFT code", "energy_above_hull_meV_per_atom": 14, "magnetic_order": "none"}, "notes_on_the_results": {"notes": ["By Löwdin's projections, Pd's d orbitals hold 9.27 electrons, and dxy + dx²−y² − (dxz + dyz)/2 − dz² is −0.21, with z along the axis of Vzz. These counts move charge from anions to cations, so they compare only between sites with like neighbours, and to about 0.03 electron. A positive imbalance makes Vzz more positive, but uneven p orbitals, which aren't counted, often outweigh it.", "At Sr and Si, a coarser mesh of k-points may change the gradient by up to a quarter, or by 0.04 × 10²¹ V/m² where it is small."]}, "run_times": {"this_property": ["Our DFT code, r²SCAN single point with electric field gradients, 2 runs (9 atoms): 9 s (1,215 k-points) and 15 s (2,592 k-points) on 16 vCPUs (AMD EPYC).", "Our DFT code, r²SCAN single point (9 atoms, 648 k-points): 31 s on 4 vCPUs (AMD EPYC).", "Together these used 8.5 vCPU-minutes."]}}